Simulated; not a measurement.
{"formula": "C6H6CuIN2O", "space_group": "P2_1/c", "property": "orbital make-up of the electronic states", "method": {"name": "r²SCAN+rVV10, with Löwdin's projections of the states", "program": "our DFT code", "known_error": "In our tests on 61 crystals, our DFT code and VASP agreed within 0.05 eV on a centre and 1 point on a share nine times in ten, but another choice of orbitals often changes a share by 10 to 60% of itself, and typically moves a centre by 0.1 eV, or by 0.3 for an early metal's d and 0.7 for a metal's p."}, "notes": ["Our DFT code projects the states on free atoms' orbitals, made orthogonal by Löwdin's method, and our own script averages over energy, so counts and shares are approximate.", "A shell's centre is the mean energy of the middle 80% of its filled states, over all its element's atoms, and its marks are the means around their 10% and 90% points. Its count includes its share of the bonds, so a formally empty shell has one too.", "Energies are from the valence-band top, and states are counted down to −12 eV. A shell may have gaps between its marks, so its centre is a mean and needn't be a level. Weight in a distant band can pull a mark far out, and the centre too.", "The shares of the highest filled and the lowest empty state are means over any states that are degenerate with them. Those within 0.3 eV can differ, since a flatter band nearby can outweigh that state.", "The rest of the states lies in shells that aren't named, such as most elements' outer s, or in no orbital, as between the atoms. Most metals' empty p shells aren't projected on, so their neighbours' counts and shares take in part of that weight.", "These states are calculated without spin–orbit coupling, which would split I 5p.", "The remaining notes are on the crystal's structure and ground state.", "r²SCAN+rVV10 puts Cu's and Ag's filled d levels too high, so such a compound's gap is typically 0.6 to 1.1 eV too narrow, and can close."], "values": {"filled_shells": {"Cu 3d": {"electrons_per_atom": 9.8, "centre_eV": -1.57, "lower_mark_eV": -3.5, "upper_mark_eV": -0.6}, "C 2p": {"electrons_per_atom": 2.5, "centre_eV": -6.82, "lower_mark_eV": -10.3, "upper_mark_eV": -3.4}, "O 2p": {"electrons_per_atom": 4.4, "centre_eV": -6.43, "lower_mark_eV": -10.6, "upper_mark_eV": -2.7}, "N 2p": {"electrons_per_atom": 3.2, "centre_eV": -6.34, "lower_mark_eV": -10.1, "upper_mark_eV": -3.1}, "H 1s": {"electrons_per_atom": 0.6, "centre_eV": -7.89, "lower_mark_eV": -10.8, "upper_mark_eV": -4.9}, "I 5p": {"electrons_per_atom": 5.5, "centre_eV": -3.14, "lower_mark_eV": -4.9, "upper_mark_eV": -0.7}}, "shares_within_0.3_eV_of_the_valence_band_top_percent": {"I 5p": 49, "Cu 3d": 48, "N 2p": 1, "the rest": 1}, "shares_within_0.3_eV_of_the_conduction_band_bottom_percent": {"C 2p": 63, "N 2p": 27, "O 2p": 4, "Cu 3d": 1, "H 1s": 1, "the rest": 4}, "shares_of_the_highest_filled_state_percent": {"I 5p": 55, "Cu 3d": 44, "the rest": 1}, "shares_of_the_lowest_empty_state_percent": {"C 2p": 62, "N 2p": 26, "O 2p": 4, "Cu 3d": 2, "H 1s": 1, "the rest": 5}}, "structure": {"cell": {"a": 13.459, "b": 3.984, "c": 14.987, "beta": 106.87}, "sites": [["Cu", "4e", 0.0394, 0.1622, 0.3066], ["C", "4e", 0.2058, 0.0234, 0.4795], ["C", "4e", 0.2634, 0.1929, 0.8704], ["C", "4e", 0.3049, 0.0167, 0.5429], ["C", "4e", 0.3183, 0.6561, 0.1309], ["C", "4e", 0.3646, 0.1897, 0.9288], ["C", "4e", 0.3861, 0.1641, 0.5159], ["O", "4e", 0.4043, 0.6143, 0.7657], ["N", "4e", 0.1851, 0.164, 0.3949], ["N", "4e", 0.4087, 0.7143, 0.1865], ["H", "4e", 0.1407, 0.5931, -0.0033], ["H", "4e", 0.2439, 0.0814, 0.8015], ["H", "4e", 0.2495, 0.7498, 0.1473], ["H", "4e", 0.4247, 0.0751, 0.9041], ["H", "4e", 0.4644, 0.1615, 0.5628], ["H", "4e", 0.474, 0.5067, 0.7892], ["I", "4e", 0.0594, 0.1624, 0.1396]], "relaxed_in": "r²SCAN+rVV10", "starting_structure": "a measured one from the Crystallography Open Database"}, "ground_state": {"method": "r²SCAN+rVV10", "program": "our DFT code", "energy_above_hull_meV_per_atom": 316, "magnetic_order": "none"}, "notes_on_the_results": {"notes": ["What a shell has below the lowest energy that is counted, as in the 2s bands of N, O and F, is left out, so its count can be short. That limit may run through a band here, so the marks and centres of C 2p, O 2p, N 2p and H 1s may depend on it."]}, "run_times": {"this_property": ["Our DFT code, r²SCAN+rVV10 single point with density of states (68 atoms, 72 k-points, 280-point k-mesh for the density of states): 3.8 min on 16 vCPUs (AMD EPYC)."]}}